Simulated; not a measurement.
{"formula": "AlHTe", "space_group": "P1", "property": "effective masses", "method": {"name": "r²SCAN+rVV10 without spin–orbit coupling or phonons, as the bare bands' conductivity masses, averaged over each edge's carriers at 300 K", "program": "The DFT code and BoltzTraP2 26.3.1", "known_error": "In our tests against HSE06 with spin–orbit coupling, r²SCAN's mean masses were 8% off for the electrons of 12 semiconductors and 13% off for the holes of nine, which were mostly too light."}, "notes": ["A carrier's mass is the harmonic mean over directions.", "The distance to the next band is the least at one k-point, among the states within 0.1 eV of the edge.", "Spin–orbit coupling on its heavy atoms can change the masses markedly.", "Coordinates of k are in the reciprocal axes of the conventional cell.", "The remaining notes are on the crystal's structure and ground state.", "The gap in r²SCAN+rVV10 is typically 20 to 30% too narrow, by our tests.", "With spin–orbit coupling a gap in r²SCAN+rVV10 is usually too narrow, so it needn't be nearer the real one than the gap without."], "caution": "Some of these results are doubtful; see the notes after them.", "values": {"electron_mass_mₑ": 0.61, "electron_masses_by_direction_mₑ": {"at 2° from a": 0.39, "at 2° from the normal to the ac plane": 0.47, "along c": 4.6}, "electron_mass_within_layers_mₑ": 0.43, "electron_density_of_states_mass_mₑ": 1.7, "effective_density_of_conduction_states_at_300_K_per_cm3": 5.6e+19, "conduction_bottom_at": "near k = (0.33, −0.67, 0)", "distance_to_the_next_conduction_band_eV": 0.35, "hole_mass_mₑ": 2.7, "hole_masses_by_direction_mₑ": {"at 16° from the normal to the ab plane": 2.1, "at 10° from the normal to the bc plane": 3.1, "at 15° from b": 3.1}, "hole_mass_within_layers_mₑ": 3.0, "hole_density_of_states_mass_mₑ": 4.4, "effective_density_of_valence_states_at_300_K_per_cm3": 2.3e+20, "valence_top_at": "near k = (0.07, −0.07, 0)", "distance_to_the_next_valence_band_eV": 0.49}, "structure": {"cell": {"a": 4.078, "b": 4.078, "c": 10.909, "alpha": 90.22, "beta": 89.99, "gamma": 120}, "sites": [["Al", "1a", 0, 0, 0], ["Al", "1a", 0.0013, 0.0028, 0.2349], ["H", "1a", 0.0371, 0.0873, 0.6271], ["H", "1a", 0.9454, 0.8854, 0.6073], ["Te", "1a", 0.6661, 0.332, 0.8839], ["Te", "1a", 0.6687, 0.3376, 0.3511]], "relaxed_in": "r²SCAN+rVV10", "starting_structure": "a calculated one from the Open Quantum Materials Database"}, "ground_state": {"method": "r²SCAN+rVV10", "program": "dft", "energy_above_hull_meV_per_atom": 48, "magnetic_order": "none"}, "notes_on_the_results": {"notes": ["HSE06 puts the conduction bottom at zone-boundary point k = (0, 0.5, 0), so the electrons' masses may differ from these.", "The remaining notes are on the crystal's structure and ground state.", "The crystal's structure is within 0.1 Å of space group Cm."]}, "run_times": {"this_property": ["r²SCAN+rVV10 single point with band energies, 5 runs (6 atoms, 72 k-points): from 6 s (bands at 182 k-points) to 14 s (bands at 320 k-points) on 16 vCPUs (Intel Xeon), summing to 50 s.", "r²SCAN+rVV10 single point with band energies (6 atoms, 72 k-points, bands at 2 k-points): 8 s on 4 vCPUs (Intel Xeon).", "BoltzTraP2, band interpolation and Boltzmann transport (6 atoms, 3 bands, 710 irreducible k-points): 10 s on 4 vCPUs (Intel Xeon).", "Together these used 15 vCPU-minutes."]}}